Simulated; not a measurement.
{"formula": "Ba3BiAs", "space_group": "P2_1/c", "property": "effective masses", "method": {"name": "r²SCAN+rVV10 without spin–orbit coupling or phonons, as the bare bands' conductivity masses, averaged over each edge's carriers at 300 K", "program": "The DFT code and BoltzTraP2 26.3.1", "known_error": "Without spin–orbit coupling, masses in compounds of Tl, Pb, Bi, Po or At can be far off, and in our tests on two lead chalcogenides were about four times the measured ones or more."}, "notes": ["A carrier's mass is the harmonic mean over directions.", "The distance to the next band is the least at one k-point, among the states within 0.1 eV of the edge.", "Spin–orbit coupling on its heavy atoms can change the masses markedly.", "Coordinates of k are in the reciprocal axes of the conventional cell."], "caution": "The crystal's structure or ground state is in some doubt; see the notes after the results.", "values": {"electron_mass_mₑ": 0.27, "electron_masses_by_direction_mₑ": {"at 12° from [101]": 0.23, "at 10° from [10−1]": 0.25, "along b": 0.38}, "electron_density_of_states_mass_mₑ": 0.26, "effective_density_of_conduction_states_at_300_K_per_cm3": 3.2e+18, "conduction_bottom_at": "Γ", "distance_to_the_next_conduction_band_eV": 0.26, "hole_mass_mₑ": 1.9, "hole_masses_by_direction_mₑ": {"at 2° from c": 1.2, "along b": 1.6, "at 2° from the normal to the bc plane": 7.5}, "hole_density_of_states_mass_mₑ": 5.2, "effective_density_of_valence_states_at_300_K_per_cm3": 3e+20, "valence_top_at": "zone-boundary point k = (0.5, 0, 0)", "distance_to_the_next_valence_band_eV": 0.0}, "structure": {"cell": {"a": 9.82, "b": 9.118, "c": 9.436, "beta": 100.56}, "sites": [["Ba", "4e", 0.0471, -0.0019, 0.2195], ["Ba", "4e", 0.2622, 0.6112, 0.0801], ["Ba", "4e", 0.3715, 0.2076, 0.9773], ["Bi", "4e", 0.4066, 0.5647, 0.7623], ["As", "4e", 0.0643, 0.2153, 0.5178]], "relaxed_in": "r²SCAN+rVV10", "starting_structure": "a calculated one from the Alexandria database"}, "ground_state": {"method": "r²SCAN+rVV10", "program": "dft", "energy_above_hull_meV_per_atom": 36, "magnetic_order": "none"}, "notes_on_the_results": {"notes": ["The remaining notes are on the crystal's structure and ground state.", "The crystal lies 36 meV per atom above another structure of this formula, one from our own calculations in space group Pnma.", "Spin–orbit coupling narrows the gap in r²SCAN+rVV10 little, if at all. In our tests on such compounds of Pb, Bi or Po, that gap was typically 20 to 30% narrower than HSE06's, which may itself be too wide."]}, "run_times": {"this_property": ["r²SCAN+rVV10 single point with band energies, 7 runs (20 atoms, 36 k-points): from 11 s (bands at 1 k-point) to 98 s (bands at 320 k-points) on 16 vCPUs (AMD EPYC), summing to 6.2 min.", "BoltzTraP2, band interpolation and Boltzmann transport (20 atoms, 9 bands, 697 irreducible k-points): 16 s on 4 vCPUs (AMD EPYC).", "Together these used 1.7 vCPU-hours."]}}